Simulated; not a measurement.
{"formula": "Hf5FeRu4", "space_group": "P4/mmm", "property": "magnetic moments under pressure", "method": {"name": "r²SCAN, from cells of slightly less and more volume with the shape and atoms relaxed, at 0 K", "program": "dft", "known_error": "In our tests of r²SCAN on three strongly magnetic metals, the net moment's fall with pressure was within 12% of the measured one in two of them, but three times too small in YFe₂, and in 29 crystals whose d ln m/d ln V was 1 or more, another meta-GGA found no magnetic order in half, and typically differed by a factor of two in the rest."}, "notes": ["The values leave out spin–orbit coupling.", "The remaining notes are on the crystal's structure and ground state.", "r²SCAN puts the magnetic metals Cr, Fe and Co too low in energy beside many of their compounds, so one that has been made can seem unstable, most of all where that element is among its competing phases.", "r²SCAN can give a metal moments that are too large, or that the real one lacks, and can choose the wrong order."], "values": {"log_moment_slope_with_log_volume": 2.83, "hydrostatic_bulk_modulus_GPa": 199}, "structure": {"cell": {"a": 3.216, "c": 16.038}, "sites": [["Hf", "1a", 0, 0, 0], ["Hf", "2g", 0, 0, 0.2024], ["Hf", "2g", 0, 0, 0.4044], ["Fe", "1d", 0.5, 0.5, 0.5], ["Ru", "2h", 0.5, 0.5, 0.1008], ["Ru", "2h", 0.5, 0.5, 0.3022]], "relaxed_in": "r²SCAN", "starting_structure": "a calculated one from the Alexandria database"}, "ground_state": {"method": "r²SCAN", "program": "dft", "energy_above_hull_meV_per_atom": 13, "magnetic_order": "antiferromagnetic"}, "notes_on_the_results": {"notes": ["With 2% less and more volume (steps of 0.02 in ln V), and the shape and atoms relaxed, in the same magnetic order, the pressure changes by +4.15 and −3.83 GPa, which is a bulk modulus of 199 GPa. Each 1% of volume changes a by 0.33% and c by 0.34%.", "The integral of the spin density's size, which is 0.21 μB per atom, changes by −5.52% when squeezed and by +5.81% when stretched, so d ln m/d ln V is 2.83."]}, "run_times": {"this_property": ["r²SCAN relaxation in a fixed cell, 5 runs (20 atoms, 256 k-points, spin-polarised): from 74 s to 4.4 min (both of those: 3 steps) on 16 vCPUs, summing to 15 min."]}}